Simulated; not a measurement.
{"formula": "NpPd5Al2", "space_group": "I4/mmm", "property": "Mössbauer parameters", "of": {"nucleus": "237Np"}, "method": {"name": "r²SCAN", "program": "dft", "known_error": "In our tests its isomer shifts missed 6 measured ones by 6 mm/s on average, of a range of 92."}, "notes": ["The parameters are for atoms at rest. They are calculated with harder PAW data than usual. Velocities are for the γ ray of 59.54 keV. The coupling is eQVzz, for the ground level's tabulated quadrupole moment Q of +3886 mb (Stone, IAEA, INDC(NDS)-0833, 2021).", "The isomer shift is against NpAl₂, from the density at the nucleus by a straight line that is fitted to the measured shifts of 6 sites. So few sites, of which only one is in a metal, make the known error itself unsure. The one of Np(VI) was missed by 16 mm/s when it was left out of the fit. We haven't compared this nucleus's calculated couplings with measured ones.", "Spin–orbit coupling is left out, which can move the gradients at and beside Np. In our tests it moved some heavy elements' by next to nothing, and Bi's in Bi₂Se₃ by over half.", "The gradients are those of the magnetic state, whose order, uneven filling of the orbitals or slight distortion can give a site a gradient or an asymmetry that the structure's symmetry forbids.", "The remaining notes are on the crystal's structure and ground state.", "A partly filled 5f shell has several states in r²SCAN, and a calculation can end in one that is up to 0.1 eV per atom above the lowest, with another gap and another ranking of the magnetic orders. In our tests, r²SCAN's volumes for metals with moments on uranium, plutonium or americium ran from 6% too small to 15% too large.", "The ground state's moments on neptunium are the spins alone, without the orbital moments that spin–orbit coupling brings. The real moments on neptunium, and their order, may be quite different, and in many such metals they vanish.", "DFT can miss strong correlation in the 5f bands of neptunium, so the real states at the Fermi level may be quite different.", "r²SCAN can give a metal moments that are too large, or that the real one lacks, and can choose the wrong order."], "structure": {"cell": {"a": 4.151, "c": 14.994}, "sites": [["Np", "2a", 0, 0, 0], ["Pd", "2b", 0, 0, 0.5], ["Pd", "8g", 0, 0.5, 0.1467], ["Al", "4e", 0, 0, 0.2534]], "relaxed_in": "r²SCAN", "starting_structure": "a calculated one from the Materials Project"}, "values": {"sites": {"Np": {"isomer_shift_mm_per_s": -5, "quadrupole_coupling_mm_per_s": null}}}, "ground_state": {"method": "r²SCAN", "program": "dft", "energy_above_hull_meV_per_atom": 0, "magnetic_order": "antiferromagnetic"}, "notes_on_the_results": {"notes": ["At Np the calculation gives a quadrupole coupling eQVzz of −25.88 mm/s, from Vzz = −13.2 along c and η = 0.02, with Vzz in 10²¹ V/m².", "No quadrupole coupling is given as a value, since the f shell may be partly filled, and this calculation can't be relied on for which of its orbitals are filled.", "No hyperfine field is given, since at Np it usually comes mostly from the 5f electrons' orbital moment, which needs spin–orbit coupling.", "The remaining notes are on the crystal's structure and ground state.", "Spin–orbit coupling takes the ground state's density of states at the Fermi level from 0.30 to 0.39 per eV per atom."]}, "run_times": {"this_property": ["r²SCAN single point with electric field gradients, with its SCF unconverged, 2 runs (16 atoms, spin-polarised, 800 eV cutoff): 11 min (400 k-points) and 55 min (768 k-points) on 16 vCPUs (AMD EPYC).", "r²SCAN single point with electric field gradients, 2 runs (16 atoms, spin-polarised, 800 eV cutoff): 10 min (400 k-points) and 33 min (768 k-points) on 32 vCPUs.", "Together these used 40 vCPU-hours."]}}